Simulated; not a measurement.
{"step": "CH2C* + O* → CHC* + OH*", "face": "Ni(111)", "about": "Part of a network of reactions for the thermal atomic layer deposition of Ni on itself. The slab was cut from the crystal at rev-vdW-DF2's lattice (a = 3.497 Å), and is 6.1 Å thick, with its lowest 50% of atoms held. It's a magnet in rev-vdW-DF2, with up to 0.7 μB on an atom, and the learned potentials that proposed its structures take no spin. In rev-vdW-DF2's tests of this slab with Cl, CO and an adatom, a finer k-mesh than the energies' moved an energy of adsorption by up to 0.01 eV (0.8%), a wider cell (where the site was the same) by 0.007 eV (0.4%), and more held layers by 0.01 eV (0.6%), where the percentages are of those energies' mean size. r²SCAN+rVV10 makes the clean slab a stronger magnet than rev-vdW-DF2 does (0.81 μB an atom against 0.65), and can stand apart on it: counted from CH₄ and H₂, it puts a C atom 0.48 eV higher, against at most 0.13 on the pure metals without spin.", "method": "Plane-wave PAW DFT in our DFT code. rev-vdW-DF2 made the structures and vibrations, from starts that learned potentials proposed, and r²SCAN+rVV10, optB88-vdW and RPBE are single points on those structures. optB88-vdW is close kin to rev-vdW-DF2, so their agreement shows little, and RPBE has no dispersion, so it binds large fragments too weakly. A star marks what is adsorbed. Each fragment is alone in its cell on a clean face, where a film that grows is crowded and rough. Energies are electronic, with no zero-point energy unless they say so. The slab is Ni64, with its lowest 32 atoms held, in a cell of 0.85 nm² by 22.5 Å, with a dipole correction. Its k-mesh is 2×2 shifted for structures and 3×3 shifted for energies, which are extrapolated from a Gaussian smearing of 0.2 eV. Each energy had a search for lower electronic states. rev-vdW-DF2's also tested for a magnet, and the other methods have spin only where it found one. Wavenumbers are with the slab held still, so by the reduced mass the stretch of a bond to one of its atoms is too low, by up to about half where that atom is much the lighter. Reactants and products are each at their lowest found, and apart, from runs that aren't among those timed here. Atoms count as bonded within 1.22 times the sum of their covalent radii plus 0.1 Å, and hollows of different stacking aren't told apart.", "search": "The learned potential PET-MAD began 18 scans and 40 guesses with the bonds half made, and refined the lowest, which it also tried at 24 other places. Another learned potential climbed from 32 copies of the lowest tops. DFT tried 4 of the lowest paths, and a lower one may exist. Moves between sites and conformers are taken to be faster than the step. One calculator jumped between all these structures, which is the likely cause of any warning on its trajectory's energy.", "known_errors": ["Against 15 barriers of small molecules on Ru, Rh, Ir and NiAl, derived from measurements (three are those of functionals that match molecular beams, one of them RPBE), the mean absolute error was 0.41 eV (46% of the mean size) in rev-vdW-DF2, 0.50 (55%) in r²SCAN+rVV10, 0.35 (39%) in optB88-vdW and 0.16 (18%) in RPBE. On average rev-vdW-DF2 put the 7 from the gas 0.56 eV (77%) too low, the 5 splittings on the surface 0.29 eV (31%) too low and the 3 recombinations 0.28 eV (22%) too high. In rev-vdW-DF2, 29 differences between them of over 0.2 eV (0.87 on average) were 58% off, and 86% had the right sign. So rev-vdW-DF2 missed our pass mark (0.2 eV and 25%, with differences under 50% off and 85% right in sign). RPBE met it. Trends between faces are barely tested. No measured case had a halogen, a precursor or a large ligand, or was on Mo or a silicide.", "A random 162 steps were searched again on PET-MAD alone, about three times as hard and from another seed. In rev-vdW-DF2 its top was over 0.1 eV lower (about 14% of a typical barrier) in 24, and that much higher in 11. Only 10 of the lower ones were converged saddles that lead to the products, and those were at most 0.5 eV lower.", "As a test of the program alone, VASP made r²SCAN+rVV10 single points on the same structures for 1099 steps of smaller fragments without spin. Its barriers differed from our DFT code's by a mean 0.004 eV (0.6% of their mean size), and by at most 0.03."], "outcome": "The top is a saddle that was converged on DFT's forces, with a negative curvature along its mode. DFT relaxations from its two sides gave the structures before and after it. Those could stop at 0.05 eV/Å, so either may be a shelf and no true minimum.", "top_above_the_reactants_eV": {"rev-vdW-DF2": 1.41, "r²SCAN+rVV10": 1.3, "optB88-vdW": 1.45, "RPBE": 1.48, "range": "0.18 eV, 13% of their mean size (0.15 eV without RPBE)"}, "reaction_energy_eV": {"rev-vdW-DF2": 0.19, "r²SCAN+rVV10": -0.07, "optB88-vdW": 0.27, "RPBE": 0.34, "range": "0.41 eV, 189% of their mean size (0.34 eV without RPBE)", "signs": "differ"}, "rates": {"about": "By transition-state theory, at kT/h over the highest in free energy of the top and the two sides, with no tunnelling, diffusion or count of equivalent paths. Where two fragments meet, a constant is per site, and is to be multiplied by both coverages. The adsorbate's atoms vibrate harmonically on a rigid slab, with imaginary modes and those under 50 cm⁻¹ raised to that, which understates the entropy of what is loosely bound.", "°C": [200, 300, 400], "forward": {"rev-vdW-DF2_zero_point_change_to_the_top_eV": -0.19, "rev-vdW-DF2_prefactor_over_the_top_at_300_°C_per_s": "1.4e+13", "log10_rate_constant_per_s": {"rev-vdW-DF2": [0.0, 2.4, 4.0], "r²SCAN+rVV10": [1.1, 3.3, 4.8], "optB88-vdW": [-0.4, 2.1, 3.8], "RPBE": [-0.7, 1.8, 3.5], "range": [1.8, 1.5, 1.3], "range_without_RPBE": [1.5, 1.2, 1.0]}}, "backward": {"rev-vdW-DF2_zero_point_change_to_the_top_eV": -0.15, "rev-vdW-DF2_prefactor_over_the_top_at_300_°C_per_s": "9.7e+12", "log10_rate_constant_per_s": {"rev-vdW-DF2": [1.5, 3.6, 5.0], "r²SCAN+rVV10": [-0.2, 2.2, 3.8], "optB88-vdW": [1.9, 3.9, 5.3], "RPBE": [2.4, 4.3, 5.6], "range": [2.6, 2.1, 1.8], "range_without_RPBE": [2.1, 1.7, 1.5]}}}, "in_rev-vdW-DF2": {"apart": {"CH2C*": "C to 3 Ni; C to 1 Ni", "O*": "O to 3 Ni", "CHC*": "C to 3 Ni (×2)", "OH*": "O to 3 Ni"}, "along_the_path": {"before": {"eV_against_the_top_on_the_structures_mesh": -1.39, "parting_C2–H4_Å": 1.09, "forming_H4–O5_Å": 2.71, "bonded": "C to 3 Ni; C to 1 Ni; O to 3 Ni"}, "top": {"eV_against_the_top_on_the_structures_mesh": 0.0, "parting_C2–H4_Å": 1.51, "forming_H4–O5_Å": 1.18, "bonded": "C to 3 Ni; C to 1 Ni; O to 3 Ni"}, "after": {"eV_against_the_top_on_the_structures_mesh": -1.17, "parting_C2–H4_Å": 4.37, "forming_H4–O5_Å": 0.97, "bonded": "C to 3 Ni (×2); O to 3 Ni"}}, "at_the_top": {"bonds_to_the_slab_Å": {"C1–Ni(s)": [1.86, 1.93, 1.94], "C2–Ni(s)": [2.11], "O5–Ni(s)": [1.9, 1.9, 2.11]}, "own_bonds_Å": {"C1–C2": 1.33, "C2–H3": 1.09, "H4–O5": 1.18}, "bader_charge_e": -1.14, "bader_charges_e": {"C1": -0.44, "C2": -0.28, "H3": 0.1, "H4": 0.46, "O5": -0.98}, "work_function_eV": {"clean": 5.33, "with_it": 5.18}, "d_band_centre_of_the_bonded_atoms_when_clean_eV": -1.46, "moment_of_the_cell_μB": {"clean": 41.45, "with_it": 40.69}, "largest_move_of_a_slab_atom_Å": 0.14, "wavenumbers_cm-1": "1392i 164 219 296 333 355 447 482 492 627 823 1039 1227 1458 3071", "structure_Å": "C1 0.00 0.00 1.30; C2 -0.07 1.07 2.08; H3 0.56 1.38 2.92; H4 -1.28 1.95 1.90; O5 -2.09 2.59 1.34; Ni(s) -1.12 -0.84 0.06; Ni(s) 0.19 1.43 0.02; Ni(s) 1.34 -0.79 0.14; Ni(s) -2.40 1.30 -0.03; Ni(s) -3.57 3.48 0.12; Ni(s) -1.08 3.54 0.05"}}, "run_times": ["a search for a fragment's poses with the learned potential PET-MAD (68 atoms): 141 s on 16 vCPUs (AMD EPYC).", "a search for a step's saddles with the learned potential PET-MAD (69 atoms): 1,349 s on 16 vCPUs (Intel Xeon).", "rev-vdW-DF2 search for a saddle and its ends in our DFT code, with the learned potential PET-MAD choosing the steps, 2 runs (69 atoms): 953 to 1,330 s each on 16 vCPUs (AMD EPYC).", "rev-vdW-DF2 relaxation of a slab in our DFT code (64 atoms): 78 s on 16 vCPUs (AMD EPYC).", "rev-vdW-DF2 single point on a slab in our DFT code, with a search for lower electronic states, 3 runs (64 to 69 atoms): 145 to 469 s each on 16 vCPUs (AMD EPYC, Intel Xeon).", "r²SCAN+rVV10 single point on a slab in our DFT code, with a search for lower electronic states, 2 runs (64 to 69 atoms): 543 to 550 s each on 16 vCPUs (AMD EPYC, Intel Xeon).", "optB88-vdW single point on a slab in our DFT code, with a search for lower electronic states, 2 runs (64 to 69 atoms): 146 to 158 s each on 16 vCPUs (AMD EPYC).", "RPBE single point on a slab in our DFT code, with a search for lower electronic states, 2 runs (64 to 69 atoms): 158 to 316 s each on 16 vCPUs (AMD EPYC, Intel Xeon).", "searches for saddles and their ends with a learned potential, and not DFT (69 atoms): 11 s on one shared H100.", "rev-vdW-DF2 force constants of an adsorbate by finite differences in our DFT code (69 atoms): 897 s on 16 vCPUs (Intel Xeon)."]}